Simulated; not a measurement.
{"formula": "C6H8N3O9PPb", "space_group": "P-1", "property": "orbital make-up of the electronic states", "method": {"name": "r²SCAN+rVV10, with Löwdin's projections of the states", "program": "our DFT code", "known_error": "In our tests on 61 crystals, our DFT code and VASP agreed within 0.05 eV on a centre and 1 point on a share nine times in ten, but another choice of orbitals often changes a share by 10 to 60% of itself, and typically moves a centre by 0.1 eV, or by 0.3 for an early metal's d and 0.7 for a metal's p."}, "notes": ["Our DFT code projects the states on free atoms' orbitals, made orthogonal by Löwdin's method, and our own script averages over energy, so counts and shares are approximate.", "A shell's centre is the mean energy of the middle 80% of its filled states, over all its element's atoms, and its marks are the means around their 10% and 90% points. Its count includes its share of the bonds, so a formally empty shell has one too.", "What a shell has below the lowest energy that is counted, as in the 2s bands of N, O and F, is left out, so its count can be short.", "Energies are from the valence-band top, and states are counted down to −12 eV, or −17 for Pb 6s. A shell may have gaps between its marks, so its centre is a mean and needn't be a level. Weight in a distant band can pull a mark far out, and the centre too.", "The shares of the highest filled and the lowest empty state are means over any states that are degenerate with them. Those within 0.3 eV can differ, since a flatter band nearby can outweigh that state.", "The rest of the states lies in shells that aren't named, such as most elements' outer s, or in no orbital, as between the atoms.", "These states are calculated without spin–orbit coupling, which would split Pb 6p.", "The remaining notes are on the crystal's structure and ground state.", "In a crystal of molecules, the gap in r²SCAN+rVV10 was typically 35 to 45% narrower than by G₀W₀ in our tests."], "structure": {"cell": {"a": 5.348, "b": 9.959, "c": 11.614, "alpha": 74.43, "beta": 85.36, "gamma": 83.36}, "sites": [["Pb", "2i", 0.2241, 0.4858, 0.1644], ["C", "2i", 0.0107, 0.9853, 0.8541], ["C", "2i", 0.0593, 0.8021, 0.3028], ["C", "2i", 0.1358, 0.8902, 0.1946], ["C", "2i", 0.1671, 0.1633, 0.6395], ["C", "2i", 0.2321, 0.9532, 0.7937], ["C", "2i", 0.2597, 0.2465, 0.5209], ["P", "2i", 0.1696, 0.1759, 0.4021], ["O", "2i", 0.0757, 0.3446, 0.0286], ["O", "2i", 0.1047, 0.4959, 0.6504], ["O", "2i", 0.1271, 0.8108, 0.5886], ["O", "2i", 0.2655, 0.2613, 0.2826], ["O", "2i", 0.2702, 0.0226, 0.4283], ["O", "2i", 0.2768, 0.5437, 0.7956], ["O", "2i", 0.3142, 0.2367, 0.9143], ["O", "2i", 0.4871, 0.5196, 0.3457], ["O", "2i", 0.4822, 0.3402, 0.0278], ["N", "2i", 0.2915, 0.3057, 0.9888], ["N", "2i", 0.3041, 0.0427, 0.6908], ["N", "2i", 0.299, 0.5065, 0.6985], ["H", "2i", 0.0449, 0.0865, 0.0625], ["H", "2i", 0.1725, 0.7065, 0.344], ["H", "2i", 0.1788, 0.355, 0.5048], ["H", "2i", 0.1892, 0.8953, 0.5276], ["H", "2i", 0.3105, 0.8619, 0.1485], ["H", "2i", 0.3552, 0.8576, 0.8229], ["H", "2i", 0.4647, 0.2453, 0.5141], ["H", "2i", 0.4723, 0.0148, 0.6453]], "relaxed_in": "r²SCAN+rVV10", "starting_structure": "a measured one from the Crystallography Open Database"}, "values": {"filled_shells": {"Pb 6s": {"electrons_per_atom": 1.9, "centre_eV": -4.63, "lower_mark_eV": -8.0, "upper_mark_eV": -0.4}, "Pb 6p": {"electrons_per_atom": 0.9, "centre_eV": -3.72, "lower_mark_eV": -9.3, "upper_mark_eV": -0.9}, "C 2p": {"electrons_per_atom": 2.9, "centre_eV": -4.51, "lower_mark_eV": -8.9, "upper_mark_eV": -1.1}, "P 3p": {"electrons_per_atom": 1.3, "centre_eV": -5.11, "lower_mark_eV": -7.8, "upper_mark_eV": -2.6}, "O 2p": {"electrons_per_atom": 4.6, "centre_eV": -2.95, "lower_mark_eV": -7.8, "upper_mark_eV": -0.5}, "N 2p": {"electrons_per_atom": 2.4, "centre_eV": -7.05, "lower_mark_eV": -9.7, "upper_mark_eV": -3.0}, "H 1s": {"electrons_per_atom": 0.6, "centre_eV": -5.63, "lower_mark_eV": -9.7, "upper_mark_eV": -3.0}}, "shares_within_0.3_eV_of_the_valence_band_top_percent": {"O 2p": 92, "Pb 6s": 4, "C 2p": 2, "Pb 6p": 1, "the rest": 1}, "shares_within_0.3_eV_of_the_conduction_band_bottom_percent": {"C 2p": 56, "N 2p": 25, "O 2p": 12, "Pb 6p": 2, "H 1s": 1, "the rest": 5}, "shares_of_the_highest_filled_state_percent": {"O 2p": 78, "Pb 6s": 18, "Pb 6p": 2, "C 2p": 1, "the rest": 1}, "shares_of_the_lowest_empty_state_percent": {"C 2p": 69, "N 2p": 21, "O 2p": 2, "H 1s": 1, "P 3p": 1, "the rest": 5}}, "ground_state": {"method": "r²SCAN+rVV10", "program": "our DFT code", "energy_above_hull_meV_per_atom": 441, "magnetic_order": "none"}, "run_times": {"this_property": ["Our DFT code, r²SCAN+rVV10 single point with density of states (56 atoms, 45 k-points, 330-point k-mesh for the density of states): 4.7 min on 16 vCPUs (Intel Xeon)."]}}